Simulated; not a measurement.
{"formula": "Y2W2O7", "space_group": "C2/m", "property": "surface energy and band edges", "of": {"face": "(2 0 -1)", "terminations": ["3 O, with O at 0.21 Å beneath it as cut", "3 O, with YW3 at 0.43 Å, 3 O at 0.87 Å, 3 O at 2.41 Å and O at 2.60 Å beneath it as cut"]}, "method": {"name": "r²SCAN+U (U = 3 eV on W) on a slab", "program": "dft"}, "notes": ["The cut breaks 8.6 Y–O (2.20 to 2.55 Å) and 6.4 W–O (1.98 to 2.02 Å) bonds per nm², for the two new faces together.", "The slab's two sides differ, so its energy and stress are their means, and any pair of numbers is in the order of the terminations.", "With a U, the d or f electrons at a face may have several states, and no other was sought.", "The slab is bare and stoichiometric. A learned potential (PET-OMat) chose its cut.", "The values leave out spin–orbit coupling.", "The remaining notes are on the crystal's structure and ground state.", "The gap in r²SCAN+U may be too narrow, but a U on Mo or W can also open a gap in a crystal that is really a metal.", "The magnetic orders were compared without spin–orbit coupling, which is strong on W, and can change which is lowest.", "r²SCAN+U can choose the wrong magnetic order, or give one to a crystal that really has none."], "caution": "Some of these results are doubtful; see the notes after them.", "values": {"mean_surface_energy_J_per_m2": null, "ionisation_energy_eV": null, "electron_affinity_eV": null}, "structure": {"cell": {"a": 12.416, "b": 7.274, "c": 7.307, "beta": 123.97}, "sites": [["Y", "2a", 0, 0, 0], ["Y", "2c", 0, 0, 0.5], ["Y", "4e", 0.25, 0.25, 0], ["W", "2b", 0, 0.5, 0], ["W", "2d", 0, 0.5, 0.5], ["W", "4f", 0.25, 0.25, 0.5], ["O", "4i", 0.1243, 0, 0.8749], ["O", "4i", 0.1628, 0, 0.3929], ["O", "4i", 0.4094, 0, 0.1522], ["O", "8j", 0.1199, 0.2929, 0.1621], ["O", "8j", 0.1309, 0.2753, 0.6039]], "relaxed_in": "r²SCAN+U (U = 3 eV on W)", "starting_structure": "a calculated one from the Alexandria database", "slab": {"atoms": 88, "thickness_A": 23.4, "surface_cell": {"a": 7.27, "b": 7.38, "gamma": 60.5}}}, "ground_state": {"method": "r²SCAN+U", "program": "dft", "energy_above_hull_meV_per_atom": 52, "magnetic_order": "antiferromagnetic", "kind_of_order_is_decided_in_this_method": false}, "notes_on_the_results": {"notes": ["Those differ slightly, which adds to the error of any difference between the runs, and can by itself fail a check.", "As cut, the slab has an electric field inside, from a polar cut or from charge that passes between its sides, and it wasn't relaxed. Another termination of this face needn't have one. Such a field tilts a slab's levels, and makes its energy depend on its thickness. So its figures are unreliable, and none is given as a value.", "The remaining notes are on the crystal's structure and ground state.", "Another structure of this formula, one from the Materials Project in space group I4_1/a, lies 5 meV per atom below the crystal.", "The lowest calculated mixture of competing phases rests on the fitted energy of W, with which that metal's compounds are usually off by 0.1 eV for each of its atoms, and seldom by over 0.3. Alloys and other metal-rich compounds of W are left out in r²SCAN+U, and one of them might lower the mixture.", "The magnetic order is undecided, since the lowest states are too close to rank with confidence.", "In its magnetic order, a distortion shifts atoms by up to 0.05 Å, which is averaged out in the structure that is given.", "The ground state's band edges weren't searched for again with spin–orbit coupling, so its gap with that may be too wide."], "on_the_method": {"known_error": "None applies, since it gives no value."}}, "run_times": {"this_property": ["The learned potential PET-OMat, first guess at the structure, which DFT may not use (44 atoms): 8 s on 4 vCPUs (AMD EPYC).", "The learned potential PET-OMat, screening and relaxations of candidate slabs, 6 runs: from 12 s (at most 96 atoms) to 7.7 min (at most 96 atoms, 7 faces) on 16 vCPUs, summing to 27 min.", "r²SCAN+U single point, 11 runs (spin-polarised): from 23 s (44 atoms, 3×3×3 k-mesh) to 17 min (132 atoms, 6 k-points, cell with vacuum) on 16 vCPUs, summing to 59 min.", "r²SCAN+U relaxation in a fixed cell, 5 runs (spin-polarised): from 1.9 min (44 atoms, 28 k-points, 7 steps) to 22 min (88 atoms, 6 k-points, cell with vacuum, 19 steps) on 16 vCPUs (Intel Xeon), summing to 55 min.", "r²SCAN+U single point, 3 runs (132 atoms, spin-polarised, cell with vacuum): from 22 min (6 k-points) to 3.5 h (40 k-points) on 32 vCPUs (Intel Xeon), summing to 4.4 h.", "r²SCAN+U single point (88 atoms, 9 k-points, spin-polarised, cell with vacuum): 34 min on 16 vCPUs (Intel Xeon).", "r²SCAN+U single point, with its SCF unconverged, 2 runs (132 atoms, 6 k-points, spin-polarised, cell with vacuum): 48 to 72 min each on 32 vCPUs (Intel Xeon).", "r²SCAN+U single point, out of memory (132 atoms, 6 k-points, spin-polarised, cell with vacuum): 12 s on 32 vCPUs (Intel Xeon).", "r²SCAN+U single point with band energies (44 atoms, 15 k-points, bands at 1 k-point, spin-polarised): 30 s on 16 vCPUs (Intel Xeon).", "HSE06 single point with band energies, 2 runs (44 atoms, 15 k-points, bands at 2 k-points, spin-polarised): 64 s to 2.8 min each on 32 vCPUs.", "PBEsol+U single point, 2 runs (44 atoms, 4 k-points, spin-polarised): 17 to 34 s each on 4 vCPUs (Intel Xeon 6975P-C).", "PBEsol+U search for the lowest filling of the orbitals (44 atoms, 4 k-points, spin-polarised, light settings): 4.2 min on 4 vCPUs (Intel Xeon 6975P-C).", "Together these used 255 vCPU-hours.", "These runs were for 7 cuts of its faces together."]}}